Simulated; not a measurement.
{"formula": "Mg2In2Te5", "space_group": "P-3m1", "property": "refractive index and optical absorption", "method": {"name": "r²SCAN+rVV10 by independent particles, moved to HSE06's gap, without excitons, local fields, phonons or spin–orbit coupling", "program": "dft", "known_error": "In our tests on 54 crystals with direct gaps over 1.2 eV, it missed the refractive index measured below the gap by 3% on average, while Abbe numbers were about a quarter too high, and absorption near the edge was often only half the measured."}, "notes": ["Local fields would lower the index and the absorption most for light polarised perpendicular to its layers. In our tests on four layered semiconductors, that index less the one within the layers was 0.2 to 0.6 too high, so a large birefringence may be half the real one, and a small one many times too small or of the wrong sign.", "The onsets share the error of HSE06's gap. In our tests on 150 semiconductors to which it gave 1 to 4 eV, HSE06 missed the measured gap by 0.3 eV on average, and was up to about 1 eV too narrow in ionic ones.", "The remaining notes are on the crystal's structure and ground state.", "Without spin–orbit coupling, a narrow gap in r²SCAN+rVV10 of a compound of Sb, Te, Hg or Tl can be too wide as well as too narrow.", "With spin–orbit coupling a gap in r²SCAN+rVV10 is usually too narrow, so it needn't be nearer the real one than the gap without."], "caution": "Some of these results are doubtful; see the notes after them.", "values": {"refractive_index_at_long_wavelengths": 2.88, "electronic_permittivity": 8.3, "refractive_index_at_589_nm": 3.45, "refractive_index_at_589_nm_by_polarisation": {"across c": 3.18, "along c": 3.96}, "birefringence_at_long_wavelengths": 0.333, "birefringence_at_589_nm": 0.783, "abbe_number": null, "onset_of_direct_absorption_at_1_per_μm_eV": 1.55, "onset_above_band_gap_eV": 0.43, "onset_of_direct_absorption_at_10_per_μm_eV": 2.23, "direct_absorption_at_589_nm_per_μm": 7.1, "efficiency_of_an_ideal_solar_cell_0.5_μm_thick_by_direct_absorption_percent": 23.3}, "structure": {"cell": {"a": 4.343, "c": 17.788}, "sites": [["Mg", "2d", "1/3", "2/3", 0.0967], ["In", "2d", "1/3", "2/3", 0.6706], ["Te", "1a", 0, 0, 0], ["Te", "2d", "1/3", "2/3", 0.4049], ["Te", "2d", "1/3", "2/3", 0.8228]], "relaxed_in": "r²SCAN+rVV10", "starting_structure": "a calculated one, made by putting other elements into a structure from the Materials Project or the Crystallography Open Database and relaxing it with the learned potential PET-OMat"}, "ground_state": {"method": "r²SCAN+rVV10", "program": "dft", "energy_above_hull_meV_per_atom": 20, "magnetic_order": "none"}, "notes_on_the_results": {"notes": ["Every transition is moved up by 0.28 eV, which makes the least direct gap 1.15 eV, as in HSE06. The band gap in HSE06 is 1.12 eV, and without phonons nothing is absorbed between the two.", "The transition across r²SCAN+rVV10's least direct gap, at Γ, is allowed: its Kane energy 2|p|²/m is 1.09 eV, as a mean over polarisations (1.6 across c and 0.00 along c). That is summed over the 2 transitions within about 0.03 eV of the lowest.", "Direct absorption that is under 1 per μm, but can still matter in a thick piece, begins at the least direct gap of 1.15 eV.", "The polarisations' onsets lie close together: their spread, from where one reaches 1 per μm to where all do, is 0.02 eV.", "Up to 8 eV, the mean ε₂, smoothed, has peaks of 6.4 at 2.7 eV, 14 at 4.1 eV and 13 at 5.5 eV.", "Light of 589 nm lies above the direct gap, so the index there is the real part of a complex one, which we haven't tested and which can change fast with the wavelength. The mean index rises by 0.1912 from 656 to 486 nm, for an Abbe number of 12.8, which doesn't count, since the crystal absorbs at or near those wavelengths.", "Sunlight (AM1.5G) offers 43.6 mA/cm² above the band gap of 1.12 eV, of which a film 500 nm thick on a mirror, with no reflection at its front, absorbs 30.7. With only the radiative loss of a perfect absorber with that gap, a film's efficiency would be 23.3%.", "Spin–orbit coupling, which is left out, narrows the least direct gap by 0.27 eV, and may move the onsets by as much. The absorption at 589 nm could then be much stronger.", "The remaining notes are on the crystal's structure and ground state.", "The crystal's relaxation moved far from the starting structure."]}, "run_times": {"this_property": ["HSE06 single point with band energies (9 atoms, 72 k-points, bands at 2 k-points): 39 s on 16 vCPUs (AMD EPYC).", "r²SCAN+rVV10 single point with independent-particle optics, 2 runs (9 atoms, 144 k-points): 27 s (1 k-point for the optics, 16 empty bands) and 3.7 min (51 empty bands) on 4 vCPUs (AMD EPYC).", "Together these used 27 vCPU-minutes."]}}